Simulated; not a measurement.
{"material": "Bi(0001) on Ta-ended TaN(0001) (tungsten carbide structure)", "family": "metal films on conducting carbides and nitrides", "design": {"metal": "Bi(0001)", "substrate": "theta-TaN(0001):Ta"}, "interface": "Bi(0001) on Ta-ended TaN(0001) (tungsten carbide structure)", "metal_structure": "α-arsenic", "model": "A clean film on a clean face, at 0 K. It is strained to a common cell with at least six of its atoms to a layer, and never to a smaller one or a multiple of that, even where the two lattices match, so it usually meets the face at many different sites. The work of adhesion is the work to part them, or twice the metal's surface energy if that is less. The contact angle follows from it by the Young–Dupré equation.", "method": "r²SCAN+rVV10 with PAW at 450 eV, in the DFT code. The learned potential PET-MAD searched for the face's reconstruction and the film's placing, and DFT relaxed the lowest that it found, with the ceramic's lower half held and the film's outer layers rigid. There is no dipole correction. Each material's crystal and surface energy, and an insulator's band edges, were calculated once beforehand, and aren't among this design's timed runs.", "check_against_measurements": {"summary": "The work of adhesion was compared with published wetting, mostly read at second hand (Samsonov 1980, Xiao 1996, Nicholas 1998, Frage 2002, and others). Nearly all is of liquid drops, whose works were divided by 0.78, the median ratio of the liquids' measured tensions to the calculated surface energies. Only six pairs on these crystals were scored, too few for a verdict. Changes between Ag, Cu, Co and Ni on TiN were 0.89 J/m² off, against 1.68 for predicting none. The one change of substrate was 2.7 J/m² off, against a single doubtful angle for Co on ZrN, so the least change is supported only for a change of metal. On TiN and TiC, Ag, Cu, Co and Sn came out 0.5 to 1.2 J/m² too high. Pairs that reacted in the laboratory or were disputed were left out, though some are allowed here, such as Co on TiC. The angle was not scored, and the height is unchecked. Those six are all on the rock salt structure. Two that were found later, Cu on Mo₂C and Ag on Ti₂SnC, were missed by 0.1 and 0.2 J/m². The second was calculated to wet fully, so its value is just twice silver's surface energy. The other structures are unchecked, as are films of Sb, Bi and compounds.", "properties": {"work of adhesion": {"bar": "missed, with an error in a change of 1.30 J/m² where at most 0.45 was allowed, on 4 independent changes where 8 were needed", "least_change_taken_as_resolved": "1.5 J/m²"}}}, "warnings": ["This face's ending names its highest atoms, or an ionic crystal's highest cation, which needn't make up its whole outer plane.", "There is no spin–orbit coupling, which weakens the bonds of metallic bismuth, and lowers the conduction edge of a compound of lead or bismuth."], "work_of_adhesion_J_per_m2": 0.62, "work_to_part_J_per_m2": 1.71, "work_to_part_before_sides_relax_J_per_m2": 1.8, "work_to_part_by_PET_MAD_J_per_m2": 2.01, "given_back_as_sides_relax_J_per_m2": {"film": 0.08, "ceramic": 0.01}, "contact_angle_degrees": 0, "metal_surface_energy_J_per_m2": 0.31, "ceramic_surface_energy_mean_of_both_faces_J_per_m2": 4.51, "first_layer_above_highest_ceramic_atom_angstrom": 2.59, "first_layer_to_nearest_ceramic_atom": {"Bi–Ta": {"least_angstrom": 2.78, "mean_angstrom": 2.86, "film_atoms": 7, "film_atoms_near_the_least": 7, "near_means_within_angstrom": 0.35}, "Bi–N": {"least_angstrom": 4.05, "mean_angstrom": 4.23, "film_atoms": 7, "film_atoms_near_the_least": 6, "near_means_within_angstrom": 0.35}}, "in_the_top_angstrom_of_a_cell_of_the_bare_face": "1 Ta", "area_angstrom2": 118.9, "film_principal_strains": [-0.0202, -0.0202], "angle_as_laid_between_film_shortest_in_plane_bond_and_face_shortest_repeat_degrees": 19.1, "k_mesh": [3, 3, 1], "crystals": ["TaN is indexed in P-6m2, with a = 2.930 Å, c = 2.880 Å, as DFT relaxed it. It started from the Crystallography Open Database's entry 1538016, which PET-MAD relaxed first.", "Bi is indexed in R-3m, with a = 4.521 Å, c = 12.034 Å, as DFT relaxed it. It started from the Crystallography Open Database's entry 9009658, which PET-MAD relaxed first."], "structure_relaxed_by_PET_MAD": {"cell_angstrom": [[-5.86, -10.149, 0.0], [11.719, 0.0, 0.0], [0.0, 0.0, 30.299]], "elements": ["Ta", "Ta", "Ta", "Ta", "Ta", "Ta", "Ta", "Ta", "Ta", "Ta", "Ta", "Ta", "Ta", "Ta", "Ta", "Ta", "N", "N", "N", "N", "N", "N", "N", "N", "N", "N", "N", "N", "N", "N", "N", "N", "Ta", "Ta", "Ta", "Ta", "Ta", "Ta", "Ta", "Ta", "Ta", "Ta", "Ta", "Ta", "Ta", "Ta", "Ta", "Ta", "N", "N", "N", "N", "N", "N", "N", "N", "N", "N", "N", "N", "N", "N", "N", "N", "Ta", "Ta", "Ta", "Ta", "Ta", "Ta", "Ta", "Ta", "Ta", "Ta", "Ta", "Ta", "Ta", "Ta", "Ta", "Ta", "N", "N", "N", "N", "N", "N", "N", "N", "N", "N", "N", "N", "N", "N", "N", "N", "Bi", "Bi", "Bi", "Bi", "Bi", "Bi", "Bi", "Bi", "Bi", "Bi", "Bi", "Bi", "Bi", "Bi", "Bi", "Bi", "Bi", "Bi", "Bi", "Bi", "Bi", "Bi", "Bi", "Bi", "Bi", "Bi", "Bi", "Bi", "Bi", "Bi", "Bi", "Bi", "Bi", "Bi", "Bi", "Bi", "Bi", "Bi", "Bi", "Bi", "Bi", "Bi"], "positions_angstrom": [[-5.865, -10.158, 12.395], [-2.924, -10.161, 12.406], [-0.004, -10.134, 12.393], [2.919, -10.149, 12.355], [-1.473, -2.552, 12.436], [1.476, -2.542, 12.355], [4.388, -2.55, 12.37], [7.323, -2.533, 12.391], [-2.93, -5.097, 12.359], [0.001, -5.07, 12.401], [2.928, -5.072, 12.372], [5.863, -5.084, 12.388], [-4.39, -7.611, 12.367], [-1.483, -7.61, 12.38], [1.476, -7.617, 12.386], [4.399, -7.611, 12.409], [8.78, -1.701, 10.938], [-0.009, -1.687, 10.944], [2.934, -1.692, 10.926], [5.855, -1.682, 10.94], [7.328, -4.222, 10.934], [-1.456, -4.226, 10.945], [1.458, -4.232, 10.924], [4.394, -4.24, 10.933], [5.852, -6.758, 10.937], [-2.934, -6.768, 10.913], [-0.001, -6.77, 10.944], [2.941, -6.77, 10.94], [4.404, -9.309, 10.932], [-4.399, -9.311, 10.941], [-1.472, -9.309, 10.936], [1.463, -9.297, 10.922], [-0.0, 0.0, 9.492], [2.928, 0.0, 9.492], [5.859, 0.001, 9.491], [8.79, -0.0, 9.484], [-1.465, -2.536, 9.498], [1.464, -2.536, 9.485], [4.395, -2.537, 9.488], [7.322, -2.536, 9.492], [-2.929, -5.072, 9.485], [0.001, -5.076, 9.493], [2.93, -5.075, 9.488], [5.861, -5.072, 9.49], [-4.396, -7.612, 9.487], [-1.464, -7.612, 9.489], [1.465, -7.611, 9.491], [4.396, -7.613, 9.494], [8.79, -1.692, 8.089], [0.0, -1.692, 8.089], [2.93, -1.692, 8.089], [5.86, -1.692, 8.089], [7.325, -4.229, 8.089], [-1.465, -4.229, 8.089], [1.465, -4.229, 8.089], [4.395, -4.229, 8.089], [5.86, -6.766, 8.089], [-2.93, -6.766, 8.089], [0.0, -6.766, 8.089], [2.93, -6.766, 8.089], [4.395, -9.303, 8.089], [-4.395, -9.303, 8.089], [-1.465, -9.303, 8.089], [1.465, -9.303, 8.089], [0.0, -0.0, 6.539], [2.93, -0.0, 6.539], [5.86, -0.0, 6.539], [8.79, -0.0, 6.539], [-1.465, -2.537, 6.539], [1.465, -2.537, 6.539], [4.395, -2.537, 6.539], [7.325, -2.537, 6.539], [-2.93, -5.075, 6.539], [0.0, -5.075, 6.539], [2.93, -5.075, 6.539], [5.86, -5.075, 6.539], [-4.394, -7.612, 6.539], [-1.465, -7.612, 6.539], [1.465, -7.612, 6.539], [4.395, -7.612, 6.539], [8.79, -1.691, 5.5], [0.001, -1.691, 5.5], [2.931, -1.691, 5.5], [5.861, -1.691, 5.5], [7.326, -4.228, 5.5], [-1.464, -4.228, 5.5], [1.466, -4.228, 5.5], [4.396, -4.228, 5.5], [5.861, -6.766, 5.5], [-2.929, -6.766, 5.5], [0.001, -6.766, 5.5], [2.931, -6.766, 5.5], [4.396, -9.303, 5.5], [-4.394, -9.303, 5.5], [-1.464, -9.303, 5.5], [1.466, -9.303, 5.5], [8.222, -4.131, 14.963], [0.679, -2.942, 15.012], [4.165, -5.671, 14.956], [-4.133, -8.646, 14.999], [-0.014, -7.25, 14.957], [3.45, -10.035, 15.072], [4.944, -1.381, 14.957], [5.839, -3.832, 16.933], [10.018, -2.329, 16.808], [1.553, -5.266, 16.865], [4.975, -8.079, 16.787], [-2.484, -6.673, 16.934], [0.822, -9.725, 16.824], [2.449, -0.845, 16.824], [7.505, -1.863, 19.175], [-0.029, -0.413, 19.175], [3.319, -3.313, 19.175], [6.668, -6.213, 19.175], [-0.866, -4.763, 19.175], [2.482, -7.663, 19.175], [-1.703, -9.113, 19.175], [8.342, -4.28, 20.788], [0.808, -2.83, 20.788], [4.156, -5.73, 20.788], [-4.215, -8.629, 20.788], [-0.029, -7.18, 20.788], [3.319, -10.079, 20.788], [4.993, -1.38, 20.788], [5.83, -3.796, 23.186], [10.016, -2.347, 23.186], [1.645, -5.246, 23.186], [4.993, -8.146, 23.186], [-2.54, -6.696, 23.186], [0.808, -9.596, 23.186], [2.482, -0.897, 23.186], [7.505, -1.863, 24.799], [-0.029, -0.413, 24.799], [3.319, -3.313, 24.799], [6.668, -6.213, 24.799], [-0.866, -4.763, 24.799], [2.482, -7.663, 24.799], [-1.703, -9.113, 24.799]]}, "structure_relaxed_by_DFT": {"cell_angstrom": [[-5.86, -10.149, 0.0], [11.719, 0.0, 0.0], [0.0, 0.0, 30.299]], "elements": ["Ta", "Ta", "Ta", "Ta", "Ta", "Ta", "Ta", "Ta", "Ta", "Ta", "Ta", "Ta", "Ta", "Ta", "Ta", "Ta", "N", "N", "N", "N", "N", "N", "N", "N", "N", "N", "N", "N", "N", "N", "N", "N", "Ta", "Ta", "Ta", "Ta", "Ta", "Ta", "Ta", "Ta", "Ta", "Ta", "Ta", "Ta", "Ta", "Ta", "Ta", "Ta", "N", "N", "N", "N", "N", "N", "N", "N", "N", "N", "N", "N", "N", "N", "N", "N", "Ta", "Ta", "Ta", "Ta", "Ta", "Ta", "Ta", "Ta", "Ta", "Ta", "Ta", "Ta", "Ta", "Ta", "Ta", "Ta", "N", "N", "N", "N", "N", "N", "N", "N", "N", "N", "N", "N", "N", "N", "N", "N", "Bi", "Bi", "Bi", "Bi", "Bi", "Bi", "Bi", "Bi", "Bi", "Bi", "Bi", "Bi", "Bi", "Bi", "Bi", "Bi", "Bi", "Bi", "Bi", "Bi", "Bi", "Bi", "Bi", "Bi", "Bi", "Bi", "Bi", "Bi", "Bi", "Bi", "Bi", "Bi", "Bi", "Bi", "Bi", "Bi", "Bi", "Bi", "Bi", "Bi", "Bi", "Bi"], "positions_angstrom": [[-5.868, -10.146, 12.367], [-2.926, -10.162, 12.395], [0.012, -10.133, 12.385], [2.93, -10.146, 12.34], [-1.469, -2.537, 12.401], [1.472, -2.531, 12.337], [4.389, -2.537, 12.353], [7.331, -2.535, 12.371], [-2.93, -5.089, 12.346], [0.009, -5.066, 12.386], [2.919, -5.075, 12.368], [5.858, -5.07, 12.387], [-4.388, -7.601, 12.348], [-1.487, -7.602, 12.371], [1.473, -7.622, 12.36], [4.402, -7.612, 12.388], [8.79, -1.704, 10.919], [-0.01, -1.687, 10.92], [2.937, -1.686, 10.907], [5.865, -1.683, 10.922], [7.323, -4.227, 10.916], [-1.456, -4.222, 10.925], [1.462, -4.23, 10.909], [4.391, -4.234, 10.917], [5.854, -6.758, 10.921], [-2.929, -6.768, 10.897], [-0.003, -6.763, 10.925], [2.938, -6.77, 10.921], [4.403, -9.299, 10.912], [-4.392, -9.31, 10.922], [-1.466, -9.306, 10.929], [1.46, -9.298, 10.907], [0.001, -0.0, 9.491], [2.931, 0.0, 9.494], [5.859, 0.001, 9.493], [8.79, -0.0, 9.483], [-1.465, -2.538, 9.495], [1.464, -2.536, 9.483], [4.396, -2.537, 9.487], [7.324, -2.537, 9.492], [-2.929, -5.073, 9.484], [-0.0, -5.074, 9.494], [2.93, -5.076, 9.489], [5.858, -5.073, 9.493], [-4.396, -7.612, 9.485], [-1.465, -7.613, 9.49], [1.465, -7.61, 9.49], [4.396, -7.611, 9.492], [8.79, -1.692, 8.089], [0.0, -1.692, 8.089], [2.93, -1.692, 8.089], [5.86, -1.692, 8.089], [7.325, -4.229, 8.089], [-1.465, -4.229, 8.089], [1.465, -4.229, 8.089], [4.395, -4.229, 8.089], [5.86, -6.766, 8.089], [-2.93, -6.766, 8.089], [0.0, -6.766, 8.089], [2.93, -6.766, 8.089], [4.395, -9.303, 8.089], [-4.395, -9.303, 8.089], [-1.465, -9.303, 8.089], [1.465, -9.303, 8.089], [0.0, -0.0, 6.539], [2.93, -0.0, 6.539], [5.86, -0.0, 6.539], [8.79, -0.0, 6.539], [-1.465, -2.537, 6.539], [1.465, -2.537, 6.539], [4.395, -2.537, 6.539], [7.325, -2.537, 6.539], [-2.93, -5.075, 6.539], [0.0, -5.075, 6.539], [2.93, -5.075, 6.539], [5.86, -5.075, 6.539], [-4.394, -7.612, 6.539], [-1.465, -7.612, 6.539], [1.465, -7.612, 6.539], [4.395, -7.612, 6.539], [8.79, -1.691, 5.5], [0.001, -1.691, 5.5], [2.931, -1.691, 5.5], [5.861, -1.691, 5.5], [7.326, -4.228, 5.5], [-1.464, -4.228, 5.5], [1.466, -4.228, 5.5], [4.396, -4.228, 5.5], [5.861, -6.766, 5.5], [-2.929, -6.766, 5.5], [0.001, -6.766, 5.5], [2.931, -6.766, 5.5], [4.396, -9.303, 5.5], [-4.394, -9.303, 5.5], [-1.464, -9.303, 5.5], [1.466, -9.303, 5.5], [8.413, -4.222, 15.001], [0.715, -2.858, 15.007], [4.201, -5.8, 14.927], [-4.226, -8.623, 14.984], [-0.03, -7.301, 14.941], [3.304, -10.121, 15.096], [4.902, -1.391, 14.947], [5.89, -3.868, 16.675], [10.042, -2.348, 16.79], [1.615, -5.291, 16.671], [4.916, -8.179, 16.76], [-2.474, -6.725, 16.828], [0.723, -9.73, 16.8], [2.435, -0.792, 16.772], [7.498, -1.883, 19.132], [-0.036, -0.433, 19.132], [3.312, -3.333, 19.132], [6.661, -6.233, 19.132], [-0.873, -4.783, 19.132], [2.475, -7.683, 19.132], [-1.71, -9.133, 19.132], [8.335, -4.3, 20.745], [0.801, -2.85, 20.745], [4.149, -5.75, 20.745], [-4.222, -8.649, 20.745], [-0.036, -7.2, 20.745], [3.312, -10.099, 20.745], [4.986, -1.4, 20.745], [5.824, -3.816, 23.143], [10.009, -2.367, 23.143], [1.638, -5.266, 23.143], [4.986, -8.166, 23.143], [-2.548, -6.716, 23.143], [0.801, -9.616, 23.143], [2.475, -0.917, 23.143], [7.498, -1.883, 24.756], [-0.036, -0.433, 24.756], [3.312, -3.333, 24.756], [6.661, -6.233, 24.756], [-0.873, -4.783, 24.756], [2.475, -7.683, 24.756], [-1.71, -9.133, 24.756]]}, "work_of_adhesion_is_capped": "The calculated work to part is larger than the metal's own work of cohesion, so the work of adhesion is the latter. The work to part is the interface's, and a margin of under about 0.1 J/m² doesn't settle which would break first.", "run_times": ["search of a film's placings with PET-MAD (138 atoms): 56 s on 16 vCPUs (AMD EPYC).", "r²SCAN+rVV10 relaxation of a slab, 5 runs (42 to 138 atoms): 86 to 1,426 s each on 16 vCPUs (AMD EPYC, Intel Xeon)."]}